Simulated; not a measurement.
{"formula": "Sr2Fe2O5", "space_group": "Ima2", "property": "magnetic ground state among collinear orders", "method": {"name": "r²SCAN+U (U = 2.5 eV on Fe)", "program": "dft", "known_error": "On oxides and halides with a U in our tests, it told rightly whether a magnet has a net moment or is an antiferromagnet in 158 of 184, missed measured ordered moments by 0.3 μB on average, and gave an order to 10 of 11 that really have none. Its competing phases and elements may have used one too. Put on one zero, their energies agreed within 0.13 meV per atom in nine of ten, but about one magnetic run in fifty ended in another state."}, "notes": ["The moments are spins alone, and a site's is that within a sphere whose radius is about 0.4 of its atom's shortest bond.", "A label such as Fe1 counts that element's sites, in the structure's order.", "In our tests on oxides, the gap in r²SCAN with a U missed measured ones by 0.5 eV on average, and was about as often too wide as too narrow."], "caution": "Some of these results are doubtful; see the notes after them.", "structure": {"cell": {"a": 15.473, "b": 5.708, "c": 5.543}, "sites": [["Sr", "8c", 0.1087, 0.017, 0], ["Fe", "4a", 0, 0, 0.4953], ["Fe", "4b", 0.25, 0.5683, 0.0356], ["O", "4b", 0.25, 0.6408, 0.3698], ["O", "8c", 0.0086, 0.7474, 0.2468], ["O", "8c", 0.1397, 0.0514, 0.4808]], "relaxed_in": "r²SCAN+U (U = 2.5 eV on Fe)", "starting_structure": "a calculated one from the Materials Project"}, "values": {"magnetic_order": "antiferromagnetic", "kind_of_order_is_decided_in_this_method": true, "net_moment_μB_per_formula_unit": 0.0, "site_moments_μB": {"Fe1": [3.89, -3.89], "Fe2": [3.67, -3.67], "O3": [0.11, -0.11]}, "list_of_orders": [{"order": "the ground state's order (spins opposed in all of the Fe2–Fe2 pairs at 3.46 Å, all of the Fe1–Fe2 pairs at 3.92 Å and all of the Fe1–Fe1 pairs at 3.99 Å)", "energy_meV_per_magnetic_atom": -231}, {"order": "spins opposed in all of the Fe2–Fe2 pairs at 3.46 Å, half of the Fe1–Fe2 pairs at 3.92 Å and all of the Fe1–Fe1 pairs at 3.99 Å", "energy_meV_per_magnetic_atom": -199}, {"order": "spins opposed in all of the Fe2–Fe2 pairs at 3.46 Å, none of the Fe1–Fe2 pairs at 3.92 Å and all of the Fe1–Fe1 pairs at 3.99 Å", "energy_meV_per_magnetic_atom": -165}, {"order": "parallel spins", "energy_meV_per_magnetic_atom": 0}]}, "measured": ["The measured magnetic order is antiferromagnetic (quoted by Vidya et al., Physical Review B, 2006).", "A real order can be non-collinear, or repeat over a longer distance than any of the few arrangements that are calculated."], "ground_state": {"method": "r²SCAN+U", "program": "dft", "energy_above_hull_meV_per_atom": 0}, "notes_on_the_results": {"notes": ["By their coarse meshes of k-points, the list's energies can be several meV off.", "Spins are opposed in all of the Fe2–Fe2 pairs at 3.46 Å and in all of the Fe1–Fe2 pairs at 3.89 Å. The pairs that O bridges at over 140° are Fe–O–Fe at 3.89 Å (148°) and 3.98 Å (172°), all opposed.", "This is the lowest state found from 12 collinear starts. The list's distances and energies, per Fe, are from rougher runs with fewer k-points, on the structure relaxed from parallel spins. With the two compared states relaxed and with the full k-points, this state lies 238 meV per Fe below parallel spins. The list leaves out further states, from −159 up."]}}